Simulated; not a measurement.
{"formula": "SrRhAsO6", "space_group": "P312", "property": "piezoelectric response", "method": {"name": "r²SCAN, from the Berry phases and stresses of strained cells, the Born charges and the vibrations at Γ, at 0 K, with those charges from Berry phases, and with the electronic permittivity in HSE06, in its magnetic order", "program": "dft", "known_error": "In our tests of r²SCAN on three crystals like wurtzite, d₃₃ was 2 to 20% from the measured one, and a soft crystal's coefficients, or those whose electrons' and atoms' parts largely cancel, can be much further off; none of those tests was on a magnet."}, "notes": ["Perturbation theory here doesn't take r²SCAN with spin, so the electronic permittivity, on which k² and g rest in part, is HSE06's. In our tests HSE06's electronic permittivity was 5% below the measured one in MnO, and 7 to 25% below PBEsol+U's in four oxides.", "The coefficients are the independent ones of one domain, in Voigt's notation, with x along a and y in the plane of a and b. e is for a held strain, and d for a free crystal. Both change sign in the inverted crystal.", "The remaining notes are on the crystal's structure and ground state.", "r²SCAN can choose the wrong magnetic order, or give one to a crystal that really has none."], "caution": "Some of these results are doubtful; see the notes after them.", "values": {"largest_longitudinal_e_C_per_m2": null, "largest_longitudinal_d_pC_per_N": null, "largest_shear_d_pC_per_N": null, "size_of_hydrostatic_d_pC_per_N": null, "largest_longitudinal_g_mV_m_per_N": null, "largest_thickness_coupling_k2_percent": null, "largest_shear_thickness_coupling_k2_percent": null, "largest_clamped_film_e31f_C_per_m2": null, "largest_harvesting_figure_GPa": null, "e_C_per_m2": null, "d_pC_per_N": null}, "structure": {"cell": {"a": 5.034, "c": 5.398}, "sites": [["Sr", "1a", 0, 0, 0], ["Rh", "1d", "1/3", "2/3", 0.5], ["As", "1f", "2/3", "1/3", 0.5], ["O", "6l", 0.3897, 0.0164, 0.3043]], "relaxed_in": "r²SCAN", "starting_structure": "a calculated one from the Alexandria database"}, "ground_state": {"method": "r²SCAN", "program": "dft", "energy_above_hull_meV_per_atom": 89, "magnetic_order": "antiferromagnetic"}, "notes_on_the_results": {"notes": ["The numbers that follow are only as calculated, and are too unsure to count as results. In r²SCAN the least direct gap is only 0.26 eV, under our limit of 0.3 eV, below which the response to a field may not be converged.", "Piezoelectric stress coefficients, with x along a and y in the plane of a and b: e₁₄ = −0.10 and e₂₂ = −0.13 C/m². Strain coefficients, for a free crystal, as calculated but too unsure to count: d₁₄ = −1.7 and d₂₂ = −0.8 pC/N.", "Elastic constants, with the atoms free and no field: C₁₁ = 246, C₁₂ = 124, C₁₃ = 60.1, C₃₃ = 126, C₄₄ = 42.2 and C₁₅ = 19.3 GPa.", "The longitudinal e is largest in size along the lattice's [1 −1 0], at −0.13 C/m². Of that, +0.12 comes from the electrons with the atoms held, and −0.25 from the atoms' shifts, to which the vibration at 436 cm⁻¹ (94% O, by kinetic energy) gives −0.49.", "A plate's most nearly longitudinal thickness vibration has a coupling k² of under 0.1%, however the plate is cut. A shear thickness vibration's k² is up to 0.2%, with the normal along (x, y, z) = (−0.93, 0.00, 0.37). Its motion is along (x, y, z) = (0.00, 1.00, 0.00), with an e of 0.14 C/m² in size and a stiffness at zero field of 72.0 GPa. The static permittivity along that normal is 14.6.", "In a film that its substrate holds in the plane, the transverse coefficient e₃₁,f, which is the charge on its faces for a stretch in the plane, is up to 0.23 C/m² in size, with the film's normal along the lattice's [1 −1 0]. With that normal, e₃₁,f is +0.23 C/m² for a stretch along (x, y, z) = (0.46, 0.79, −0.41), against −0.01 for one across that. Of the +0.23, +0.09 comes from the electrons with the atoms held, and +0.14 from the atoms' shifts, to which the vibration at 328 cm⁻¹ (58% O and 41% As, by kinetic energy) gives +0.12. The harvesting figure e₃₁,f²/ε is up to 0.39 GPa, with the normal along the lattice's [1 −1 0], where the film's relative permittivity is 15.8.", "In size, the largest longitudinal d is 0.8 pC/N, along the lattice's [1 −1 0]. The largest voltage coefficient g of a plate with electrodes on its faces, which is d over the free crystal's permittivity, both along its normal, is 5.5 mV m/N, along the lattice's [1 −1 0]. The largest shear coefficient of any cut is 2.0 pC/N in size, with the field along (x, y, z) = (0.93, 0.00, 0.36), and the shear in the plane normal to the field. The crystal isn't polar, so an equal pressure on all sides gives no polarisation.", "For comparison, the crystal was relaxed again and calculated wholly in PBEsol, with a U of 3.5 eV on Rh. Its volume there is 0.7% smaller. Its gap on the k-mesh is then 0.43 eV. That gives a largest longitudinal e of 0.10 C/m² and d of 0.5 pC/N. That relaxation, and any run in PBEsol with phonons or Berry phases, count in this record's times, but not in its values.", "The remaining notes are on the crystal's structure and ground state.", "Without a U, the gap in r²SCAN of a compound with moments on an open d shell can be several times too narrow.", "The ground state leaves out spin–orbit coupling, which is strong on Rh, and can change or remove the moments, and with them the order and any gap."]}, "run_times": {"this_property": ["r²SCAN finite-difference Γ-point phonons with their ground state (18 atoms, 256 k-points, spin-polarised): 3.0 min on 16 vCPUs (AMD EPYC).", "r²SCAN single point with Berry-phase polarisation, 15 runs (18 atoms, spin-polarised): from 5 s to 78 s (both of those: 256 k-points) on 16 vCPUs, summing to 10 min.", "HSE06 single point (18 atoms, 48 k-points, spin-polarised): 22 s on 16 vCPUs (AMD EPYC).", "HSE06 DFPT permittivity and Born charges with their ground state (18 atoms, 48 k-points, further k-points of its own for the field's response, spin-polarised): 10 min on 32 vCPUs (Intel Xeon).", "PBEsol+U single point, 9 runs (18 atoms, spin-polarised): from 8 s (32 k-points, light settings) to 36 s (256 k-points) on 4 vCPUs (Intel Xeon), summing to 2.8 min.", "PBEsol+U search for the lowest filling of the orbitals, 2 runs (18 atoms, 12 k-points, spin-polarised, light settings): 10 to 12 s each on 4 vCPUs (Intel Xeon).", "PBEsol+U relaxation (18 atoms, 108 k-points, spin-polarised, 6 steps): 23 s on 16 vCPUs (Intel Xeon).", "PBEsol+U single point with band energies, 3 runs (18 atoms, 256 k-points, spin-polarised): from 7 s (bands at 14 k-points) to 46 s (bands at 63 k-points) on 16 vCPUs, summing to 86 s.", "PBEsol+U DFPT Γ-point phonons, permittivity and Born charges with their ground state (18 atoms, 256 k-points, further k-points of its own for the field's response, spin-polarised): 1.8 min on 16 vCPUs (AMD EPYC).", "PBEsol+U single point with Berry-phase polarisation, 5 runs (18 atoms, 405 k-points, spin-polarised): 15 to 52 s each on 16 vCPUs, summing to 3.0 min.", "Together these used 11 vCPU-hours."]}}